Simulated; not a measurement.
{"formula": "CaMg2F6", "space_group": "C2/m", "property": "phonon spectrum", "method": {"name": "harmonic phonons by finite displacements in r²SCAN", "program": "The DFT code for the forces and phonopy 4.13 for the interpolation, with our own scripts for the force constants and sums", "known_error": "In our tests of r²SCAN on insulators without moments, the highest optical frequency at Γ, without any longitudinal shift, was typically 1.3% from the measured one (91 crystals) and the entropy at 298 K 1.2% (62), with nine in ten within about 6 and 4%, but one soft polar mode was 30% too low."}, "notes": ["The force constants are from frozen waves at 12 distinct wavevectors, on a superlattice that is at least 14 Å across.", "The LO–TO splitting is from Born charges and ε∞ found by perturbation theory with r²SCAN.", "The optical frequencies at Γ are without the shift of the longitudinal modes.", "The sums over the modes are given whether or not the crystal survives to each temperature, and leave out anharmonicity and thermal expansion.", "An instability between the calculated wavevectors could be missed, as could a weak one to a uniform strain.", "The Debye temperature is that of a Debye spectrum with the same mean frequency, and can lie far from the usual one, which rests on the sound waves.", "The dispersion's lines are in the reciprocal axes of the conventional cell, and run from Γ up to the wave that doubles the primitive cell. A point with * is interpolated, which is least sure for the lowest branches, and can make a real mode imaginary. At ζ = 0 the longitudinal modes have their shift for that direction.", "Wavevectors q are in the reciprocal axes of the conventional cell.", "The remaining notes are on the crystal's structure and ground state.", "The gap of a halide in r²SCAN is typically 25 to 35% too narrow, by our tests."], "structure": {"cell": {"a": 9.929, "b": 3.816, "c": 7.023, "beta": 118.04}, "sites": [["Ca", "2a", 0, 0, 0], ["Mg", "4i", 0.1732, 0, 0.5976], ["F", "4i", 0.0158, 0, 0.69], ["F", "4i", 0.2926, 0, 0.4208], ["F", "4i", 0.3482, 0, 0.8833]], "relaxed_in": "r²SCAN", "starting_structure": "a calculated one from the Alexandria database"}, "values": {"has_imaginary_modes": false, "highest_frequency_cm-1": 623, "optical_frequencies_at_gamma_cm-1": [114, 141, 146, 146, 185, 198, 215, 223, 229, 280, 292, 293, 302, 315, 335, 366, 389, 401, 433, 449, 486, 497, 518, 564], "highest_longitudinal_frequency_at_gamma_cm-1": 623, "frequencies_at_zone_boundary_cm-1": {"q = (1/2, 1/2, 0)": [38, 112, 119, 133, 144, 160, 189, 207, 217, 246, 255, 261, 294, 294, 301, 322, 330, 359, 362, 417, 438, 447, 466, 480, 490, 528, 529], "q = (1/2, 1/2, 1/2)": [45, 102, 139, 151, 153, 181, 194, 216, 217, 232, 240, 246, 288, 295, 309, 314, 328, 351, 376, 416, 440, 449, 462, 486, 488, 528, 533], "q = (1, 0, 1/2)": [58, 78, 92, 136, 151, 154, 167, 174, 186, 208, 209, 240, 242, 275, 293, 302, 325, 338, 381, 388, 421, 475, 479, 506, 517, 538, 565], "q = (1, 0, 0)": [65, 85, 112, 119, 135, 151, 155, 163, 190, 197, 224, 241, 266, 271, 305, 309, 321, 336, 358, 385, 416, 463, 471, 515, 517, 561, 565], "q = (0, 0, 1/2)": [84, 95, 105, 108, 112, 146, 165, 174, 207, 214, 240, 252, 265, 278, 285, 299, 301, 315, 371, 397, 410, 442, 481, 518, 524, 564, 580]}, "dispersion_cm-1": {"(ζ, 0, 0)": {"ζ = 0": [0, 0, 0, 129, 141, 146, 146, 185, 210, 215, 229, 248, 280, 292, 293, 315, 319, 335, 366, 389, 404, 437, 486, 497, 518, 564, 580], "ζ = 1/2*": [48, 60, 111, 120, 133, 149, 151, 173, 191, 196, 217, 245, 282, 284, 295, 304, 317, 347, 361, 396, 400, 457, 475, 505, 518, 564, 572], "ζ = 1": [65, 85, 112, 119, 135, 151, 155, 163, 190, 197, 224, 241, 266, 271, 305, 309, 321, 336, 358, 385, 416, 463, 471, 515, 517, 561, 565]}, "(0, ζ, 0)": {"ζ = 0": [0, 0, 0, 114, 141, 146, 153, 185, 198, 219, 223, 229, 280, 293, 302, 315, 335, 366, 375, 389, 401, 433, 449, 486, 497, 564, 623], "ζ = 1/2*": [53, 110, 114, 142, 148, 158, 166, 204, 226, 230, 268, 276, 295, 300, 311, 327, 329, 337, 363, 403, 448, 454, 466, 468, 499, 518, 535], "ζ = 1": [65, 85, 112, 119, 135, 151, 155, 163, 190, 197, 224, 241, 266, 271, 305, 309, 321, 336, 358, 385, 416, 463, 471, 515, 517, 561, 565]}, "(0, 0, ζ)": {"ζ = 0": [0, 0, 0, 141, 146, 146, 148, 185, 211, 215, 229, 230, 280, 292, 293, 302, 315, 349, 366, 389, 401, 438, 486, 497, 518, 564, 589], "ζ = 1/4*": [48, 54, 79, 131, 136, 146, 153, 179, 209, 209, 235, 241, 272, 284, 297, 300, 311, 324, 369, 393, 406, 439, 483, 511, 518, 564, 585], "ζ = 1/2": [84, 95, 105, 108, 112, 146, 165, 174, 207, 214, 240, 252, 265, 278, 285, 299, 301, 315, 371, 397, 410, 442, 481, 518, 524, 564, 580]}}, "density_of_states": {"bin_width_cm-1": 40, "percent_of_modes": [0, 4, 5, 12, 9, 9, 8, 12, 8, 6, 4, 9, 5, 5, 3, 0]}, "mean_frequency_cm-1": 298, "mean_frequency_by_element_cm-1": {"Ca": 213, "Mg": 361, "F": 291}, "debye_temperature_of_the_mean_frequency_K": 571, "widest_gap_cm-1": 0, "zero_point_energy_meV_per_atom": 55.4, "vibrational_free_energy_meV_per_atom": {"50 K": 55, "100 K": 54, "200 K": 43, "298 K": 25, "600 K": -70, "1000 K": -253}, "vibrational_entropy_J_per_K_mol_atoms": {"50 K": 1.3, "100 K": 5.3, "200 K": 14.3, "298 K": 21.8, "600 K": 37.5, "1000 K": 49.9}, "isochoric_heat_capacity_J_per_K_mol_atoms": {"50 K": 3.0, "100 K": 8.9, "200 K": 17.0, "298 K": 20.6, "600 K": 23.7, "1000 K": 24.5}, "isochoric_specific_heat_at_298_K_J_per_g_K": 0.915, "mean_on_site_force_constant_N_per_m": {"Ca": 134, "Mg": 215, "F": 117}, "rms_displacement_along_one_axis_at_298_K_Å": {"Ca": 0.108, "Mg": 0.084, "F": 0.117}, "rms_displacement_along_one_axis_at_0_K_Å": {"Ca": 0.052, "Mg": 0.05, "F": 0.065}, "rms_displacement_by_axis_at_298_K_Å": {"Ca": {"a": 0.131, "b": 0.085, "c": 0.084}, "Mg": {"a": 0.084, "b": 0.079, "c": 0.09}, "F": {"a": 0.113, "b": 0.117, "c": 0.118}}}, "ground_state": {"method": "r²SCAN", "program": "dft", "energy_above_hull_meV_per_atom": 41, "magnetic_order": "none"}, "notes_on_the_results": {"notes": ["The zone's boundary is listed only where a wave doubles the cell. The softest mode there has 66% of its kinetic energy on F and 32% on Ca.", "The spectrum has no gap wider than 6 cm⁻¹."]}, "run_times": {"this_property": ["r²SCAN single point, 81 runs: from 8 s (9 atoms, 96 k-points) to 26 s (18 atoms, 48 k-points) on 4 vCPUs (AMD EPYC), summing to 24 min.", "r²SCAN single point, 66 runs: from 7 s (27 atoms, 32 k-points) to 21 s (54 atoms, 16 k-points) on 16 vCPUs (AMD EPYC), summing to 17 min.", "r²SCAN DFPT permittivity and Born charges with their ground state (9 atoms, 100 k-points, further k-points of its own for the field's response): 13 s on 4 vCPUs (AMD EPYC).", "phonopy, phonon spectrum and thermal properties from given force constants (9 atoms): 5 s on 4 vCPUs (AMD EPYC).", "phonopy, phonon density of states from given force constants (9 atoms): 3 s on 4 vCPUs (AMD EPYC).", "phonopy, phonon dispersion from given force constants (9 atoms): 1 s on 4 vCPUs (AMD EPYC).", "Together these used 6.1 vCPU-hours."]}}